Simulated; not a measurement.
{"formula": "CoPt7", "space_group": "Fm-3m", "property": "orbital make-up of the electronic states", "method": {"name": "r²SCAN, with Löwdin's projections of the states", "program": "our DFT code", "known_error": "In our tests on 61 crystals, our DFT code and VASP agreed within 0.05 eV on a centre and 1 point on a share nine times in ten, but another choice of orbitals often changes a share by 10 to 60% of itself, and typically moves a centre by 0.1 eV, or by 0.3 for an early metal's d and 0.7 for a metal's p."}, "notes": ["Our DFT code projects the states on free atoms' orbitals, made orthogonal by Löwdin's method, and our own script averages over energy, so counts and shares are approximate.", "A shell's centre is the mean energy of the middle 80% of its filled states, over all its element's atoms, and its marks are the means around their 10% and 90% points. Its count includes its share of the bonds, so a formally empty shell has one too.", "Energies are from the Fermi level, and states are counted down to −12 eV. A shell may have gaps between its marks, so its centre is a mean and needn't be a level. Weight in a distant band can pull a mark far out, and the centre too.", "Densities of states are of both spins, and are converged to about 5%, except beside narrow peaks and in dips. Those at the Fermi level are averaged over about 0.1 eV, so beside a steep edge they take in its tail.", "The rest of the states lies in shells that aren't named, such as most elements' outer s, or in no orbital, as between the atoms. Most metals' empty p shells aren't projected on, so their neighbours' counts and shares take in part of that weight.", "These states are calculated without spin–orbit coupling, which would split Pt 5d.", "The remaining notes are on the crystal's structure and ground state.", "r²SCAN puts the magnetic metals Cr, Fe and Co too low in energy beside many of their compounds, so one that has been made can seem unstable, most of all where that element is among its competing phases.", "r²SCAN can give a metal moments that are too large, or that the real one lacks, and can choose the wrong order."], "structure": {"cell": {"a": 7.821}, "sites": [["Co", "4a", 0, 0, 0], ["Pt", "4b", 0.5, 0.5, 0.5], ["Pt", "24d", 0, 0.25, 0.25]], "relaxed_in": "r²SCAN", "starting_structure": "a calculated one from the Alexandria database"}, "values": {"filled_shells": {"Co 3d": {"electrons_per_atom": 7.5, "centre_eV": -2.91, "lower_mark_eV": -5.2, "upper_mark_eV": -0.9}, "Pt 5d": {"electrons_per_atom": 8.9, "centre_eV": -3.55, "lower_mark_eV": -6.3, "upper_mark_eV": -0.9}}, "states_at_the_fermi_level_per_eV_per_atom": 0.94, "mean_states_per_eV_per_atom_in_ranges_from_the_fermi_level": {"−1.5 to 0 eV": 1.21, "−0.3 to 0 eV": 1.07, "0 to 0.3 eV": 0.94, "0 to 1.5 eV": 0.67}, "shares_at_the_fermi_level_percent": {"Pt 5d": 90, "Co 3d": 3, "the rest": 7}, "states_at_the_fermi_level_per_eV_per_atom_of_its_element": {"Co 3d": 0.24, "Pt 5d": 0.96}}, "ground_state": {"method": "r²SCAN", "program": "our DFT code", "energy_above_hull_meV_per_atom": 3, "magnetic_order": "ferromagnetic"}, "notes_on_the_results": {"notes": ["Within 1.5 eV of the Fermi level the density of states, per eV and atom and averaged over about 0.1 eV, is highest (1.74) at −1.40 eV. Within 1.5 eV of the Fermi level it is lowest (0.28) at the upper end of that range."]}, "run_times": {"this_property": ["Our DFT code, r²SCAN single point with density of states, 2 runs (8 atoms, 15×15×15 k-mesh for the density of states, spin-polarised): 18 s (8×8×8 k-mesh) and 24 s (12×12×12 k-mesh) on 16 vCPUs (AMD EPYC)."]}}